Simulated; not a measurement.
{"formula": "SrPt4Ag", "space_group": "F-43m", "property": "surface energy and work function", "of": {"face": "(1 1 1)", "terminations": ["Pt, with Sr at 0.56 Å beneath it as cut", "Ag, with 3 Pt at 1.65 Å beneath it as cut"]}, "method": {"name": "r²SCAN on a slab", "program": "dft", "known_error": "In our r²SCAN tests, work functions were 0.2 eV too low on average and up to 0.7 (37 faces of 16 crystals), and five elements' mean surface energies within 21% of measurement; compounds' are untested."}, "notes": ["The surface stress is rough: in our test on one face of a metal, it went from 0.8 to 1.9 N/m with the mesh and the thickness.", "The cut breaks 23.8 Pt–Ag (3.16 Å), 11.9 Pt–Pt (2.69 Å), 11.9 Sr–Ag (3.30 Å) and 11.9 Sr–Pt (3.16 Å) bonds per nm², for the two new faces together.", "The slab's two sides differ, so its energy and stress are their means, and any pair of numbers is in the order of the terminations.", "The slab is bare and stoichiometric. A learned potential (PET-OMat) chose its cut and starting positions, from which r²SCAN relaxed it, with its middle held. A reconstruction may have been missed, and no other thickness was tried.", "The values leave out spin–orbit coupling."], "structure": {"cell": {"a": 7.628}, "sites": [["Sr", "4a", 0, 0, 0], ["Pt", "16e", 0.6246, 0.6246, 0.6246], ["Ag", "4c", 0.25, 0.25, 0.25]], "relaxed_in": "r²SCAN", "starting_structure": "a calculated one from the Alexandria database", "slab": {"atoms": 24, "thickness_A": 17.6, "surface_cell": {"a": 5.39, "b": 5.39, "gamma": 120.0}}}, "values": {"mean_surface_energy_J_per_m2": 1.38, "work_function_eV": [3.3, 4.4], "mean_tensile_surface_stress_averaged_over_directions_N_per_m": 1.9, "outer_atoms_move_out_from_slab_middle_A": [{"Pt": -0.06}, {"Ag": -0.49}]}, "ground_state": {"method": "r²SCAN", "program": "dft", "energy_above_hull_meV_per_atom": 20, "magnetic_order": "none"}, "notes_on_the_results": {"notes": ["Another cut of this face gives 1.38 J/m², as the mean of its two sides."]}, "run_times": {"this_property": ["The learned potential PET-OMat, first guess at the structure, which DFT may not use (6 atoms): 17 s on 4 vCPUs (AMD EPYC).", "The learned potential PET-OMat, screening and relaxations of candidate slabs, 3 runs (at most 112 atoms): from 43 s (1 face) to 3.0 min (7 faces) on 16 vCPUs, summing to 4.5 min.", "r²SCAN relaxation in a fixed cell, 6 runs (cell with vacuum): from 15 s (24 atoms, 49 k-points, 4 steps) to 94 s (48 atoms, 28 k-points, 5 steps) on 16 vCPUs (AMD EPYC), summing to 4.5 min.", "r²SCAN single point, 8 runs: from 18 s (24 atoms, 121 k-points, cell with vacuum) to 1.7 min (48 atoms, 66 k-points, cell with vacuum) on 16 vCPUs (AMD EPYC), summing to 7.3 min.", "r²SCAN single point, 3 runs (6 atoms): from 93 s (1,815 k-points) to 3.4 min (2,200 k-points) on 4 vCPUs (Intel Xeon), summing to 6.7 min.", "Together these used 4.8 vCPU-hours.", "These runs were for 6 cuts of its faces together."]}}